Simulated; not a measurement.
{"formula": "Cu2NpCl6", "space_group": "P2_1/c", "property": "magnetic ground state among collinear orders", "method": {"name": "r²SCAN+U+rVV10 (U = 3 eV on Cu)", "program": "dft", "known_error": "It can choose the wrong order, or give one to a crystal that really has none, and on three antiferromagnets of divalent Cu in our tests, r²SCAN with a U made the strongest coupling 1.3 to 1.9 times the measured one."}, "notes": ["The moments are spins alone, and a site's is that within a sphere whose radius is about 0.4 of its atom's shortest bond.", "The values with spin–orbit coupling rest on a further run, with no atom moved and the spins started along c. All the others leave it out. A small change in an actinide's spin doesn't show that the coupling matters little.", "A partly filled 5f shell has several states in r²SCAN, and a calculation can end in one that is up to 0.1 eV per atom above the lowest, with another gap and another ranking of the magnetic orders.", "The moments on neptunium are the spins alone, without the orbital moment, which opposes the spin and is usually as large or larger. The real moments on neptunium, and their order, may be quite different, or they may vanish.", "r²SCAN puts the filled 5f levels of neptunium too high and the empty ones too low, so the real gap may be much wider than r²SCAN's, as it was by 1.5 to 2 eV in our tests of three dioxides."], "caution": "Some of these results are doubtful; see the notes after them.", "structure": {"cell": {"a": 6.169, "b": 6.278, "c": 12.545, "beta": 117.01}, "sites": [["Cu", "4e", 0.4357, 0.1635, 0.8415], ["Np", "2a", 0, 0, 0], ["Cl", "4e", 0.0574, 0.1775, 0.8264], ["Cl", "4e", 0.2579, 0.6717, 0.0002], ["Cl", "4e", 0.4115, 0.1745, 0.1633]], "relaxed_in": "r²SCAN+U+rVV10 (U = 3 eV on Cu)", "starting_structure": "a calculated one from the Alexandria database"}, "values": {"magnetic_order": "ferromagnetic", "kind_of_order_is_decided_in_this_method": false, "net_moment_μB_per_formula_unit": 3.0, "magnetisation_T": 0.16, "site_moments_μB": {"Np": 2.89}, "with_spin_orbit": {"sizes_of_spin_moments_μB": {"Np": 2.74}, "net_spin_moment_μB_per_formula_unit": 2.87}, "without_it_on_the_same_k_points": {"sizes_of_spin_moments_μB": {"Np": 2.89}, "net_spin_moment_μB_per_formula_unit": 3.0}, "list_of_orders": [{"order": "spins opposed in all of the Np–Np pairs at 6.17 Å, none at 6.28 Å and all at 7.01 Å", "energy_meV_per_magnetic_atom": -0.1}, {"order": "spins opposed in all of the Np–Np pairs at 6.17 Å, none at 6.28 Å and half at 7.01 Å", "energy_meV_per_magnetic_atom": -0.1}, {"order": "spins opposed in all of the Np–Np pairs at 6.17 Å, all at 6.28 Å and half at 7.01 Å", "energy_meV_per_magnetic_atom": -0.1}, {"order": "spins opposed in all of the Np–Np pairs at 6.17 Å, none at 6.28 Å and none at 7.01 Å", "energy_meV_per_magnetic_atom": -0.1}, {"order": "parallel spins", "energy_meV_per_magnetic_atom": 0}]}, "ground_state": {"method": "r²SCAN+U+rVV10", "program": "dft", "energy_above_hull_meV_per_atom": 0}, "notes_on_the_results": {"notes": ["By their coarse meshes of k-points, the list's energies can be several meV off.", "The lowest orders that were compared lie within 1 meV per magnetic atom of each other, so in this method the crystal would order only below about 10 K, if at all, unless other pairs of spins couple more strongly.", "The crystal's relaxation moved far from the starting structure.", "The crystal's strongest bonds, judged by their lengths, formed chains before its relaxation, and now form a three-dimensional network.", "The magnetic order is undecided, since the lowest states are too close to rank with confidence. One of them has opposed spins and no net moment, and the values are for another.", "No state is clearly lower than this one, of those found from 14 collinear starts. The list's distances and energies, per Np, are from rougher runs with fewer k-points, on the structure relaxed from parallel spins. With the full k-points, and relaxed only where that promised a gain, the best other state lies 0.2 meV per Np lower. That is so slight that parallel spins are shown by convention. The gap depends on the order: in r²SCAN+U+rVV10 and on the same k-points, another state, with opposed spins and no net moment, has a gap that is 0.15 eV wider. The list leaves out further states, from −0.1 up."]}}